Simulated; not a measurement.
{"property": "formation energy and charge levels of a defect in a 2D semiconductor or insulator", "host": "monolayer MoSe₂ (2H)", "formula": "MoSe2", "defect": "C on a site of Se beside C on a site of Se in the same plane of atoms", "symbol": "C_Se–C_Se", "series": ["Atoms on a site of Se, beside another of the same in the same plane of atoms, in monolayer MoSe₂, with what is put in changing", "Monolayers with C on the site of an anion beside C on the site of an anion in the same plane of atoms, with the host changing"], "method": "Plane-wave PAW DFT in our DFT code, on a free-standing monolayer that repeats only in its plane, with no symmetry and no vibrations. r²SCAN+rVV10 made 69 rough relaxations in a cell of 48 sites at one k-point, from different sites, remade bonds, random moves and net spins, and from the lowest neutral shapes among 120 relaxations in a learned potential. The search had no starts from the learned potential PET-MAD. In 3,051 other cases its starts gave a neutral form over 0.1 eV (4% of a typical gap) below the other first starts' in 1.0%, and such a form of another defect in 2.4%. That test covered only neutral states. r²SCAN+rVV10 relaxed the lowest few at each charge in the main cell of 108 sites at Γ, and HSE06, which has no dispersion here, relaxed the lowest few of those, and each charge's shape at the next. r²SCAN+rVV10 also tried HSE06's lowest. rev-vdW-DF2 relaxed only r²SCAN+rVV10's lowest, or failing that HSE06's. Each of these three functionals has its own lattice, which is held. Forces were brought under 0.025 eV/Å. The charges from −2 to +2 were tried. The screened hybrid is a single point on HSE06's structure. It is r²SCAN with a share of exact exchange that follows the sheet's calculated screening, from 6% at short range to 100% at long range. Spin–orbit coupling is only in the values that name it, which are single points with any moment along the normal. Each listed charge's lowest state in the main cell was tested by our DFT code's search for lower electronic states. A charged cell is corrected to a lone defect by our own form of the dielectric-slab correction (after Komsa and others, Phys. Rev. X 4, 031044), with r²SCAN+rVV10's static polarisabilities and the far atoms' potentials.", "lab_check_and_known_error": "This kind missed its lab check for levels, sites and ionisation energies, and passed it for the type of doping. The levels were measured by tunnelling in Mo and W dichalcogenides on substrates, while these sheets are free, and are themselves uncertain by 0.1 to 0.35 eV. With spin–orbit shifts added, HSE06's one-electron levels missed 21 measured depths by 0.30 eV on average (14% of the gap, against a mark of 10%), mostly by being shallower, and ordered 87% of clearly different pairs rightly. Its charge transition levels missed 12 by 0.29 eV (15%), the screened hybrid's by 0.27 (14%), and both ordered only 55% rightly. HSE06 had the measured type of doping in 24 of 26 cases, and the site, shape or spin in 10 of 14, some of them measured on thicker crystals, and two hosts' ionisation energies missed by 3% on average. Before doubtful measurements were set aside those were 25 of 29, 10 of 15 and, for three hosts, 6%. No formation energy was checked against a measurement. In r²SCAN+rVV10, and mostly in Mo and W dichalcogenides, a cell about twice as large moved formation energies and levels by 0.02 eV on average (under 1% of the mean energy or gap), though a shallow carrier's can move by 0.2. In that functional VASP repeated 49 formation energies to 0.02 eV on average (0.7% of their mean size), and 99 levels to under 0.01 eV (0.3% of the gap). In 59 cases from across this kind, a search with three times the starts found an HSE06 state that was over 0.1 eV lower (4% of a typical gap) at 10 of 195 charges, by up to 0.85 eV, though at none in a Mo or W dichalcogenide.", "definitions": "A defect counts as named while its guests stay near their sites and no other atom leaves its own by most of a bond. Other defects of the same atoms, such as swaps, weren't searched in full. Charge transition levels are thermodynamic, between the lowest shapes and spins found at each charge, and include the weakly screened energy of charging a sheet in vacuum. Of the band gaps, only the screened hybrid's and G₀W₀'s have that energy too, so a level just beyond another method's edge (a negative depth) can be inside a free sheet's gap. The screened hybrid's depths can be a few tenths of an eV too large, as its gap is mostly wider than G₀W₀'s and lacks spin–orbit coupling. A substrate or a dielectric would narrow the gap, and make donors and acceptors shallower. A carrier spreads over the cell if its mean weight on the outer half of the atoms is over 60% of that on all. A charge that is only such a carrier isn't counted, and a method that doesn't hold a charge has no value for its levels. A defect that is positive at mid-gap acts as a donor, and one that is negative as an acceptor, while a neutral one may still be a deep trap. There two charges are given where a level lies within 0.1 eV, and a neutral defect's spread carrier counts as given up. The screening length is 2π times the in-plane polarisability. One-electron levels are Kohn–Sham eigenvalues above that method's valence band, aligned by the far atoms with no charge correction. They're among the ten bands on either side of the last filled one, less those that spread over the cell. Without spin or spin–orbit coupling each holds two electrons. HSE06's solid reservoirs have r²SCAN+rVV10's cells, which are scaled to its own minimum unless they hold layers, chains or molecules. In a limit that is rich in one of the host's elements, the monolayer sets the other's, and no further compound is considered. A method in which the monolayer is unstable against its elements has no such limits. Heights count from the bent sheet, and nearest atoms are in Å from the defect's middle, with z along the normal. Moments are Hirshfeld's. A small v is a vacancy.", "notes": ["C_Se–C_Se(-2) has opposed moments in HSE06, which favours them, so it may be a broken-symmetry stand-in for the true spin state. Its largest moment is 0.3 μB there, and 0.0 in r²SCAN+rVV10.", "In HSE06 the level to the charge +2 lies well inside the valence band, and isn't listed.", "In the screened hybrid the charge +1 is stable over less than 0.15 eV, which is within the method's error."], "host_values": {"lattice_constants_Å": {"HSE06": [3.281], "r²SCAN+rVV10": [3.304], "rev-vdW-DF2": [3.304]}, "bonds_in_HSE06_Å": {"Mo–Se": [2.51]}, "band_gap_eV": {"HSE06": 1.98, "screened hybrid": 2.44, "r²SCAN+rVV10": 1.57, "rev-vdW-DF2": 1.49, "r²SCAN+rVV10 with spin–orbit coupling": 1.46, "G₀W₀ from r²SCAN, on HSE06's structure": 2.18}, "valence_band_from_the_vacuum_eV": {"HSE06": -5.72, "screened hybrid": -5.99, "r²SCAN+rVV10": -5.58, "rev-vdW-DF2": -5.53, "r²SCAN+rVV10 with spin–orbit coupling": -5.48}, "static_screening_length_in_r²SCAN+rVV10_Å": 49.5, "carriers_trapped_by_the_perfect_sheet": {"about": "In the same cells and methods, the sheet with no defect was searched for a pair of holes or of electrons that traps itself, from joined atoms and broken bonds, and in HSE06 for a single carrier, from a few distortions. A positive depth means that they are lower trapped than in the band, and a negative one that the state is metastable. No barrier to trapping was calculated, and none of this was checked against a measurement.", "states": [{"carriers": "an electron", "structure_in_HSE06": "No bond is made or broken. The largest moment is 0.53 μB, on Mo.", "transition": "(0/-1)", "below_the_conduction_band_eV": {"HSE06": -0.29, "screened hybrid": -0.07}}]}, "formation_energy_eV_per_formula_unit": {"HSE06": -2.31, "r²SCAN+rVV10": -2.05, "rev-vdW-DF2": -1.85}}, "formation_energy_when_neutral_eV": {"from graphite and solid Se (P3_121)": {"HSE06": 6.88, "r²SCAN+rVV10": 6.58, "rev-vdW-DF2": 6.18}, "on the two limits": "They are lower bounds, since a guest's own compounds with the host's elements may form first, which can raise them by several eV.", "Mo-rich, with C from graphite": {"HSE06": 4.57, "r²SCAN+rVV10": 4.53, "rev-vdW-DF2": 4.33}, "Se-rich, with C from graphite": {"HSE06": 6.88, "r²SCAN+rVV10": 6.58, "rev-vdW-DF2": 6.18}}, "energy_to_part_it_into_its_two_neutral_defects_eV": {"HSE06": 0.03, "r²SCAN+rVV10": 0.03, "rev-vdW-DF2": 0.03}, "charge_with_the_Fermi_level_at_mid_gap": {"HSE06": "0", "screened hybrid": "0", "r²SCAN+rVV10": "0", "rev-vdW-DF2": "0"}, "charges_stable_within_the_gap": {"HSE06": [0, -1], "screened hybrid": [1, 0, -1]}, "charge_transition_levels": [{"transition": "(+1/0)", "from_the_vacuum_eV": {"HSE06": -5.84, "screened hybrid": -5.86, "r²SCAN+rVV10": -5.84, "rev-vdW-DF2": -5.83, "r²SCAN+rVV10 with spin–orbit coupling": -5.82}, "above_the_valence_band_eV": {"HSE06": -0.12, "screened hybrid": 0.13, "r²SCAN+rVV10": -0.26, "rev-vdW-DF2": -0.29, "r²SCAN+rVV10 with spin–orbit coupling": -0.34}, "below_the_conduction_band_eV": {"HSE06": 2.1, "screened hybrid": 2.31, "r²SCAN+rVV10": 1.83, "rev-vdW-DF2": 1.79, "r²SCAN+rVV10 with spin–orbit coupling": 1.8}}, {"transition": "(0/-1)", "from_the_vacuum_eV": {"HSE06": -4.36, "screened hybrid": -4.45, "r²SCAN+rVV10": -4.46, "rev-vdW-DF2": -4.44, "r²SCAN+rVV10 with spin–orbit coupling": -4.45}, "above_the_valence_band_eV": {"HSE06": 1.37, "screened hybrid": 1.53, "r²SCAN+rVV10": 1.12, "rev-vdW-DF2": 1.09, "r²SCAN+rVV10 with spin–orbit coupling": 1.03}, "below_the_conduction_band_eV": {"HSE06": 0.61, "screened hybrid": 0.9, "r²SCAN+rVV10": 0.45, "rev-vdW-DF2": 0.4, "r²SCAN+rVV10 with spin–orbit coupling": 0.43}}, {"transition": "(-1/-2)", "from_the_vacuum_eV": {"HSE06": -3.49, "screened hybrid": -3.54, "r²SCAN+rVV10": -3.57, "rev-vdW-DF2": -3.64, "r²SCAN+rVV10 with spin–orbit coupling": -3.57}, "above_the_valence_band_eV": {"HSE06": 2.23, "screened hybrid": 2.45, "r²SCAN+rVV10": 2.01, "rev-vdW-DF2": 1.89, "r²SCAN+rVV10 with spin–orbit coupling": 1.91}, "below_the_conduction_band_eV": {"HSE06": -0.26, "screened hybrid": -0.01, "r²SCAN+rVV10": -0.44, "rev-vdW-DF2": -0.4, "r²SCAN+rVV10 with spin–orbit coupling": -0.45}, "notes_on_the_results": {"caution": ["In HSE06 and the screened hybrid the perfect sheet's own level for trapped electrons is deeper than this one or within 0.2 eV of it, so in this step the defect holds them little better, if at all."]}}], "agreement_of_the_methods": "HSE06, r²SCAN+rVV10 and rev-vdW-DF2 agree on the sign of the formation energy from the elements, and span 0.70 eV, or 10% of the largest. HSE06, screened hybrid, r²SCAN+rVV10 and rev-vdW-DF2 agree on its charge at mid-gap. From the vacuum, the 4 functionals' (+1/0) levels span 0.03 eV, or 2% of HSE06's gap. From the vacuum, the 4 functionals' (0/-1) levels span 0.10 eV, or 5% of HSE06's gap. From the vacuum, the 4 functionals' (-1/-2) levels span 0.15 eV, or 8% of HSE06's gap.", "states": [{"charge": 1, "method": "HSE06", "net_spin_μB": 1, "structure": "One C lies 1.08 Å inwards from a site of Se, with 3 Mo at 2.00 (×2) and 2.06 Å. One C lies 1.08 Å inwards from a site of Se, with 3 Mo at 2.00 (×2) and 2.06 Å and 1 Se at 2.35 Å. The two sites are 3.28 Å apart, in one plane of atoms. The C and the other C are 3.32 Å apart.", "largest_moments_μB": ["Mo 0.48", "Mo 0.10", "Mo 0.10"], "Bader_charges_e": ["C -0.94", "C -0.94"], "one_electron_levels_in_the_gap_eV": {"HSE06": ["1.61 (×2): up, empty, 58% on Mo, 27% on Se, 14% on C", "1.73: up, empty, 43% on Se, 38% on Mo, 19% on C", "0.51: down, empty, 64% on Mo, 24% on Se, 12% on C", "1.61: down, empty, 38% on Se, 37% on Mo, 25% on C", "1.71: down, empty, 43% on Mo, 39% on Se, 18% on C"], "r²SCAN+rVV10 with spin–orbit coupling": ["0.08: empty", "0.98 (×2): empty", "1.16 (×2): empty", "1.24: empty"]}, "charge_correction_eV": 0.72, "nearest_atoms": ["C 0.83 -1.44 0.44", "C -0.83 1.44 0.44", "Mo 2.44 -0.48 -0.21", "Mo 0.81 2.36 -0.21", "Mo 0.77 -3.35 -0.18", "Mo -2.51 2.34 -0.18", "Mo -0.86 -0.50 -0.27", "Se -0.87 1.44 -1.91", "Se 0.81 -1.47 -1.91", "Se -2.36 -1.36 1.52", "Se 2.34 1.35 1.51", "Se 0.76 4.17 1.55", "Se 3.99 -1.42 1.55", "Se -2.45 4.17 1.56", "Se 2.39 -4.21 1.56", "Se -4.06 1.40 1.57", "Se -0.82 -4.21 1.57", "Mo 4.07 -3.33 -0.08", "Mo -0.85 5.19 -0.08", "Mo -4.11 -0.48 -0.09", "Mo -2.47 -3.32 -0.09"]}, {"charge": 0, "method": "HSE06", "net_spin_μB": 0, "structure": "One C lies 0.99 Å inwards from a site of Se, with 3 Mo at 2.01 Å. One C lies 0.99 Å inwards from a site of Se, with 3 Mo at 2.01 Å. The two sites are 3.28 Å apart, in one plane of atoms. The sheet bends by 0.1 Å across the cell. The C and the other C are 3.23 Å apart.", "Bader_charges_e": ["C -0.93", "C -0.93"], "one_electron_levels_in_the_gap_eV": {"HSE06": ["1.44: empty, 36% on Se, 35% on Mo, 29% on C", "1.72: empty, 41% on Se, 40% on Mo, 19% on C"], "r²SCAN+rVV10 with spin–orbit coupling": ["0.90 (×2): empty", "1.19 (×2): empty"]}, "nearest_atoms": ["C 0.81 -1.40 0.52", "C -0.81 1.40 0.52", "Mo 0.83 -3.29 -0.18", "Mo -2.43 2.37 -0.18", "Mo 2.44 -0.48 -0.21", "Mo 0.81 2.35 -0.21", "Mo -0.79 -0.46 -0.28", "Se 0.86 -1.45 -1.95", "Se -0.83 1.47 -1.95", "Se 2.33 1.35 1.51", "Se -2.32 -1.34 1.51", "Se 4.01 -1.41 1.54", "Se 0.79 4.17 1.54", "Se -4.00 1.42 1.55", "Se -0.77 -4.17 1.55", "Se -2.41 4.20 1.55", "Se 2.43 -4.19 1.55", "Mo -4.07 -0.48 -0.09", "Mo -2.45 -3.29 -0.09", "Mo 4.11 -3.31 -0.08", "Mo -0.81 5.21 -0.08"]}, {"charge": -1, "method": "HSE06", "net_spin_μB": 1, "structure": "One C lies 0.84 Å inwards and 0.06 Å sideways from a site of Se, with 3 Mo at 2.01 Å. One C lies 0.85 Å inwards and 0.06 Å sideways from a site of Se, with 3 Mo at 2.01 Å. The two sites are 3.28 Å apart, in one plane of atoms. The sheet bends by 0.1 Å across the cell. The C and the other C are 3.16 Å apart.", "largest_moments_μB": ["C 0.26", "C 0.25", "Mo -0.11", "Mo 0.10", "Mo 0.07", "Se 0.07", "Mo 0.07"], "Bader_charges_e": ["C -0.97", "C -0.97"], "one_electron_levels_in_the_gap_eV": {"HSE06": ["0.72: up, filled, 38% on Mo, 32% on Se, 29% on C", "1.53: up, empty, 42% on Mo, 39% on Se, 20% on C", "1.57: down, empty, 40% on Mo, 34% on Se, 26% on C", "1.84: down, empty, 42% on Se, 41% on Mo, 17% on C"], "r²SCAN+rVV10 with spin–orbit coupling": ["0.58: filled", "1.09 (×2): empty", "1.34: empty"]}, "charge_correction_eV": 0.73, "nearest_atoms": ["C 0.79 -1.37 0.67", "C -0.79 1.37 0.65", "Mo 2.39 -0.51 -0.20", "Mo 0.75 2.33 -0.20", "Mo -2.37 2.31 -0.17", "Mo 0.82 -3.21 -0.16", "Mo -0.74 -0.43 -0.26", "Se -0.82 1.46 -2.00", "Se 0.85 -1.45 -2.00", "Se 2.31 1.33 1.51", "Se -2.33 -1.34 1.50", "Se -3.99 1.40 1.56", "Se -0.78 -4.16 1.56", "Se 4.00 -1.40 1.54", "Se 0.79 4.17 1.54", "Se -2.41 4.18 1.55", "Se 2.41 -4.17 1.55", "Mo -4.08 -0.48 -0.08", "Mo -2.46 -3.30 -0.08"]}, {"charge": -2, "method": "HSE06", "net_spin_μB": 0, "structure": "One C lies 0.80 Å inwards and 0.07 Å sideways from a site of Se, with 3 Mo at 2.00 (×2) and 2.03 Å. One C lies 0.80 Å inwards and 0.07 Å sideways from a site of Se, with 3 Mo at 2.00 (×2) and 2.03 Å. The two sites are 3.28 Å apart, in one plane of atoms. The sheet bends by 0.1 Å across the cell. The C and the other C are 3.16 Å apart.", "largest_moments_μB": ["C 0.28", "C -0.28", "Mo 0.08", "Mo -0.08", "Mo 0.06", "Mo -0.06", "Mo -0.06"], "Bader_charges_e": ["C -1.00", "C -1.00"], "one_electron_levels_in_the_gap_eV": {"HSE06": ["0.16: up, filled, 73% on Mo, 24% on Se", "0.94: up, filled, 41% on Mo, 32% on Se, 26% on C", "1.81: up, empty, 43% on Mo, 40% on Se, 17% on C", "0.16: down, filled, 73% on Mo, 24% on Se", "0.94: down, filled, 41% on Mo, 33% on Se, 26% on C", "1.81: down, empty, 43% on Mo, 40% on Se, 17% on C"], "r²SCAN+rVV10 with spin–orbit coupling": ["0.14 (×2): filled", "0.84 (×2): filled", "1.26 (×2): empty"]}, "charge_correction_eV": 2.93, "nearest_atoms": ["C 0.79 -1.37 0.71", "C -0.79 1.37 0.71", "Mo 0.82 -3.17 -0.16", "Mo -2.33 2.30 -0.16", "Mo 2.38 -0.53 -0.19", "Mo 0.73 2.32 -0.19", "Mo -0.72 -0.42 -0.26", "Se -0.81 1.47 -2.02", "Se 0.86 -1.44 -2.02", "Se 2.31 1.34 1.52", "Se -2.30 -1.33 1.50", "Se -3.98 1.41 1.56", "Se -0.77 -4.15 1.56", "Se 4.00 -1.39 1.55", "Se 0.80 4.16 1.55", "Se -2.40 4.17 1.55", "Se 2.41 -4.17 1.55", "Mo -2.44 -3.29 -0.08", "Mo -4.07 -0.47 -0.08"], "next_states_found": [{"higher_by_eV": {"HSE06": 0.09}, "net_spin_μB": 2, "structure": "One C lies 0.80 Å inwards and 0.06 Å sideways from a site of Se, with 3 Mo at 2.01 (×2) and 2.05 Å. One C lies 0.80 Å inwards and 0.06 Å sideways from a site of Se, with 3 Mo at 2.01 (×2) and 2.05 Å. The two sites are 3.29 Å apart, in one plane of atoms. The sheet bends by 0.1 Å across the cell. The C and the other C are 3.16 Å apart."}]}], "run_times": ["r²SCAN+rVV10 single point in our DFT code (48 atoms): 16 s on 4 vCPUs (AMD EPYC).", "r²SCAN+rVV10 rough relaxations of the search, up to eight in turn, in our DFT code, 15 runs (48 atoms): 73 to 1,913 s each on 4 vCPUs (AMD EPYC 9755).", "relaxations with a learned potential, and not DFT (48 atoms): 5 s on one shared H100.", "r²SCAN+rVV10 single point in our DFT code, 7 runs (108 atoms): 37 to 174 s each on 16 vCPUs (AMD EPYC, AMD EPYC 9755, Intel Xeon 6975P-C).", "r²SCAN+rVV10 relaxation in our DFT code, 7 runs (108 atoms): 119 to 293 s each on 16 vCPUs (AMD EPYC 9755, Intel Xeon 6975P-C).", "HSE06 single point in our DFT code (108 atoms): 18 s on one H200.", "HSE06 relaxation in our DFT code, 8 runs (108 atoms): 13 to 20 s each on one H100.", "HSE06 search for a lower electronic state in our DFT code, 5 runs (108 atoms): 40 to 94 s each on one H100.", "r²SCAN+rVV10 search for a lower electronic state in our DFT code, 5 runs (108 atoms): 438 to 1,438 s each on 16 vCPUs (AMD EPYC 9755, Intel Xeon 6975P-C, Intel Xeon Platinum 8488C).", "screened hybrid single point in our DFT code (108 atoms): 23 s on one H200.", "screened hybrid single point with a search for a lower electronic state in our DFT code, 5 runs (108 atoms): 43 to 125 s each on one H100.", "rev-vdW-DF2 single point in our DFT code (108 atoms): 30 s on 16 vCPUs (AMD EPYC).", "rev-vdW-DF2 relaxation with a search for a lower electronic state in our DFT code, 5 runs (108 atoms): 91 to 381 s each on 16 vCPUs (AMD EPYC 9755).", "r²SCAN+rVV10 spin–orbit single point in our DFT code (108 atoms): 14 s on one H200.", "r²SCAN+rVV10 spin–orbit single point with a search for a lower electronic state in our DFT code, 5 runs (108 atoms): 20 to 46 s each on one H100."]}